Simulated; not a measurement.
{"formula": "NaBH4", "space_group": "P4_2/nmc", "property": "relaxed structure and ground state", "method": {"name": "r²SCAN+D3", "program": "dft", "in_general": "The crystal is relaxed with density functional theory in a plane-wave PAW code, using r²SCAN+D3, with spin. That is r²SCAN, a meta-GGA functional, with the D3(BJ) correction for dispersion forces. DFT starts from a learned potential's guess (PET-MAD or PET-OMat) where that lies near the starting structure, and from the starting structure too where the guess goes far. A few collinear magnetic orders are tried wherever a moment survives, and the relaxation keeps the starting symmetry unless such an order lowers it. All this is at 0 K, for perfectly ordered crystals, without zero-point energy, spin–orbit coupling or a Hubbard U. D3 adds an attraction between pairs of atoms, whose strength goes by their elements and their numbers of neighbours. It is used with Becke–Johnson damping and without its three-body term. D4 has one, but its pair terms differ too, since they depend on charges and have other fitted numbers. In the binding between layers, chains or molecules, that difference outweighed the triples in about half of 38 crystals that we compared. For some elements the pairs' strength can change abruptly with the number of neighbours, which put steps of up to 75 meV per atom in the energies of their measured crystals as we scaled the cells. Such steps turned up with Cr, Mn, Fe, Co, Ni, Ge, Mo, Tc, Ru, Pd, In, Sn, W, Re, Tl and Pb, though seldom with some of them.", "caveats": ["At room temperature it is cubic, with its BH₄ ions oriented at random. This is the ordered tetragonal form that it takes when cold."]}, "values": {"volume_Å3_per_atom": 8.6, "density_g_per_cm3": 1.22, "formation_energy_eV_per_atom": -0.399, "band_gap_eV": 6.81, "least_direct_gap_eV": 6.86, "magnetic_order": "none"}, "structure": {"origin_choice": 2, "cell": {"a": 4.239, "c": 5.745}, "sites": [["Na", "2a", 0.75, 0.25, 0.75], ["B", "2b", 0.75, 0.25, 0.25], ["H", "8g", 0.25, 0.5149, 0.6285]], "relaxed_in": "r²SCAN+D3", "starting_structure": "a calculated one from the Materials Project", "before_relaxation": {"space_group": "P4_2/nmc", "origin_choice": 2, "cell": {"a": 4.276, "c": 5.799}, "sites": [["Na", "2a", 0.75, 0.25, 0.75], ["B", "2b", 0.75, 0.25, 0.25], ["H", "8g", 0.25, 0.5168, 0.6293]]}}, "notes_on_the_results": {"notes": ["Relaxed NaBH₄: space group P4_2/nmc, 12 atoms in the primitive cell, 8.60 Å³ per atom, 1.22 g/cm³", "Neighbours: Na has 12 H (4 at 2.39 and 8 at 2.50 Å). B has 4 H at 1.22 Å. H has 1 B at 1.22 Å and 3 Na (1 at 2.39 and 2 at 2.50 Å).", "Formation energy: −0.399 eV per atom, from bcc Na (space group Im-3m), α-rhombohedral B (space group R-3m) and H₂ molecules.", "Magnetism: no moments survive from a start with parallel spins.", "Band gap (r²SCAN+D3): 6.81 eV, indirect, from Γ to a point near k = (0, 0, 0.2). At their nearest, the two edges' k-points lie 0.22 Å⁻¹ apart. The least direct gap is 6.86 eV, at a point near k = (0, 0, 0.16). Here k is in the reciprocal axes of the conventional cell."]}, "run_times": {"this_calculation": ["r²SCAN+D3 single point (12 atoms, 96 k-points, spin-polarised): 4 s on 4 vCPUs (AMD EPYC).", "r²SCAN+D3 relaxation (12 atoms, 96 k-points, 8 steps): 6 s on 4 vCPUs (AMD EPYC).", "r²SCAN+D3 relaxation (12 atoms, 392 k-points, 2 steps): 3 s on 16 vCPUs (AMD EPYC).", "r²SCAN+D3 single point with band energies, 2 runs (12 atoms, 96 k-points): 4 s (bands at 20 k-points) and 5 s (bands at 79 k-points) on 4 vCPUs (AMD EPYC).", "s-dftd3, D3 dispersion energies at several volumes (12 atoms): 2 s on 4 vCPUs (AMD EPYC).", "Together these used 2.2 vCPU-minutes."]}}